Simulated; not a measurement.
{"formula": "Cs2RbTiCl6", "space_group": "C2/m", "property": "orbital make-up of the electronic states", "method": {"name": "r²SCAN+U+rVV10 (U = 1.4 eV on Ti), with Löwdin's projections of the states", "program": "our DFT code", "known_error": "In our tests on eleven compounds of Cr to Ni, VASP's U, which acts on other orbitals than our DFT code's, gave the d states 1 to 9 points more of the valence edge, in one made the lowest empty state another band's, and moved the d states' centre up by up to 0.4 eV and the anion's p down by up to 0.6 in the five where those were compared, while another choice of orbitals often changes a share by 10 to 60% of itself."}, "notes": ["Our DFT code projects the states on free atoms' orbitals, made orthogonal by Löwdin's method, and our own script averages over energy, so counts and shares are approximate.", "A shell's centre is the mean energy of the middle 80% of its filled states, over all its element's atoms, and its marks are the means around their 10% and 90% points. Its count includes its share of the bonds, so a formally empty shell has one too.", "Energies are from the valence-band top, and states are counted down to −17 eV. A shell may have gaps between its marks, so its centre is a mean and needn't be a level. Weight in a distant band can pull a mark far out, and the centre too.", "The U lowers the filled states of the shell that it acts on and raises the empty ones, so these figures depend on its size.", "The shares of the highest filled and the lowest empty state are means over any states that are degenerate with them. Those within 0.3 eV can differ, since a flatter band nearby can outweigh that state.", "The rest of the states lies in shells that aren't named, such as most elements' outer s, or in no orbital, as between the atoms. Most metals' empty p shells aren't projected on, so their neighbours' counts and shares take in part of that weight.", "The empty d shell of Cs isn't projected on, so the other atoms' shares take in part of that weight.", "These states are calculated without spin–orbit coupling, which would split Cs 5p and Rb 4p.", "The remaining notes are on the crystal's structure and ground state.", "The crystal's structure is within 0.1 Å of space group I4/m.", "In our tests on five chlorides and bromides, the gap in r²SCAN with a U was up to 1.5 eV too narrow.", "r²SCAN+U+rVV10 can choose the wrong magnetic order, or give one to a crystal that really has none.", "A U can give moments to a compound with one d electron that really has none, as it does the metal SrVO₃, and VO₂, whose ions really pair.", "With a U, an order of the d orbitals can distort a crystal far more than it really does."], "caution": "The crystal's structure or ground state is in some doubt; see the notes after the results.", "values": {"filled_shells": {"Cs 5p": {"electrons_per_atom": 6.0, "centre_eV": -7.81, "lower_mark_eV": -7.9, "upper_mark_eV": -7.8}, "Rb 4p": {"electrons_per_atom": 6.0, "centre_eV": -10.18, "lower_mark_eV": -10.2, "upper_mark_eV": -10.2}, "Ti 3d": {"electrons_per_atom": 2.4, "centre_eV": null, "lower_mark_eV": null, "upper_mark_eV": -0.1}, "Cl 3p": {"electrons_per_atom": 5.6, "centre_eV": -2.89, "lower_mark_eV": -3.9, "upper_mark_eV": -2.0}}, "shares_within_0.3_eV_of_the_valence_band_top_percent": {"Ti 3d": 77, "Cl 3p": 21, "the rest": 2}, "shares_within_0.3_eV_of_the_conduction_band_bottom_percent": {"Ti 3d": 87, "Cl 3p": 10, "the rest": 3}, "shares_of_the_highest_filled_state_percent": {"Ti 3d": 76, "Cl 3p": 23, "the rest": 1}, "shares_of_the_lowest_empty_state_percent": {"Ti 3d": 86, "Cl 3p": 8, "the rest": 6}, "other_spins_edge_below_the_valence_band_top_eV": 1.85, "other_spins_edge_above_the_conduction_band_bottom_eV": 0.63, "top_and_bottom_have_opposite_spins": false}, "structure": {"cell": {"a": 10.766, "b": 11.156, "c": 7.595, "beta": 134.75}, "sites": [["Cs", "4g", 0, 0.2506, 0], ["Rb", "2c", 0, 0, 0.5], ["Ti", "2d", 0, 0.5, 0.5], ["Cl", "4h", 0, 0.2789, 0.5], ["Cl", "4i", 0.2295, 0, 0.3956], ["Cl", "4i", 0.3311, 0, 0.0611]], "relaxed_in": "r²SCAN+U+rVV10 (U = 1.4 eV on Ti)", "starting_structure": "a calculated one from the Alexandria database"}, "ground_state": {"method": "r²SCAN+U+rVV10", "program": "our DFT code", "energy_above_hull_meV_per_atom": 8, "magnetic_order": "ferromagnetic", "kind_of_order_is_decided_in_this_method": false}, "notes_on_the_results": {"notes": ["Part of Ti 3d lies far down, among the s bands, which pull its lower mark down to −7.1 eV, and can pull its centre too, which comes out at −2.57 eV, so neither is given as a value.", "The highest energy at which Cs 5p holds most of the states is −7.71 eV, and the next band begins 2.95 eV above that. The highest energy at which Rb 4p holds most of the states is −10.16 eV, and the next band begins 2.20 eV above that.", "The remaining notes are on the crystal's structure and ground state.", "The crystal's relaxation moved far from the starting structure.", "The crystal's relaxation began in space group Fm-3m with 10 atoms in the primitive cell, and didn't keep that symmetry.", "The magnetic order is undecided, since the lowest states are too close to rank with confidence. The spins lie 7.6 Å or more apart and hardly couple, so they would be paramagnetic at all but the lowest temperatures.", "The gap depends on the order: in r²SCAN+U+rVV10 and on the same k-points, another state, with opposed spins and no net moment, has a gap that is 0.13 eV wider.", "The electrons with a U may settle in several states, and this is the lowest that a search found in this cell."]}, "run_times": {"this_property": ["Our DFT code, r²SCAN+U+rVV10 single point with density of states (10 atoms, 80 k-points, 810-point k-mesh for the density of states, spin-polarised): 71 s on 16 vCPUs (AMD EPYC)."]}}